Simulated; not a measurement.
{"formula": "Ga", "space_group": "Cmcm", "property": "orbital make-up of the electronic states", "method": {"name": "r²SCAN, with Löwdin's projections of the states", "program": "our DFT code", "known_error": "In our tests on 61 crystals, our DFT code and VASP agreed within 0.05 eV on a centre and 1 point on a share nine times in ten, but another choice of orbitals often changes a share by 10 to 60% of itself, and typically moves a centre by 0.1 eV, or by 0.3 for an early metal's d and 0.7 for a metal's p."}, "notes": ["Our DFT code projects the states on free atoms' orbitals, made orthogonal by Löwdin's method, and our own script averages over energy, so counts and shares are approximate.", "A shell's centre is the mean energy of the middle 80% of its filled states, over all its element's atoms, and its marks are the means around their 10% and 90% points. Its count includes its share of the bonds, so a formally empty shell has one too.", "Energies are from the Fermi level, and states are counted down to −17 eV. A shell may have gaps between its marks, so its centre is a mean and needn't be a level. Weight in a distant band can pull a mark far out, and the centre too.", "Densities of states are of both spins, and are converged to about 5%, except beside narrow peaks and in dips. Those at the Fermi level are averaged over about 0.1 eV, so beside a steep edge they take in its tail.", "The rest of the states lies in shells that aren't named, such as most elements' outer s, or in no orbital, as between the atoms."], "caution": "The crystal's structure or ground state is in some doubt; see the notes after the results.", "values": {"filled_shells": {"Ga 4s": {"electrons_per_atom": 1.1, "centre_eV": -5.74, "lower_mark_eV": -10.2, "upper_mark_eV": -1.4}, "Ga 4p": {"electrons_per_atom": 1.8, "centre_eV": -4.24, "lower_mark_eV": -9.4, "upper_mark_eV": -0.8}}, "states_at_the_fermi_level_per_eV_per_atom": 0.31, "mean_states_per_eV_per_atom_in_ranges_from_the_fermi_level": {"−1.5 to 0 eV": 0.34, "−0.3 to 0 eV": 0.3, "0 to 0.3 eV": 0.32, "0 to 1.5 eV": 0.37}, "shares_at_the_fermi_level_percent": {"Ga 4p": 72, "Ga 4s": 26, "the rest": 2}, "states_at_the_fermi_level_per_eV_per_atom_of_its_element": {"Ga 4s": 0.079, "Ga 4p": 0.22}}, "structure": {"cell": {"a": 2.737, "b": 7.925, "c": 3.344}, "sites": [["Ga", "4c", 0, 0.1338, 0.25]], "relaxed_in": "r²SCAN", "starting_structure": "a calculated one from the Materials Project"}, "ground_state": {"method": "r²SCAN", "program": "our DFT code", "energy_above_hull_meV_per_atom": 81, "magnetic_order": "none"}, "notes_on_the_results": {"notes": ["Within 1.5 eV of the Fermi level the density of states, per eV and atom and averaged over about 0.1 eV, is highest (0.41) at the lower end of that range. Within 1.5 eV of the Fermi level it is lowest (0.30) at −0.50 eV.", "The remaining notes are on the crystal's structure and ground state.", "Another structure of this formula, a measured one (COD 9008085) in space group Cmce, lies 80 meV per atom below the crystal."]}, "run_times": {"this_property": ["Our DFT code, r²SCAN single point with density of states (2 atoms, 2,156 k-points, 12,500-point k-mesh for the density of states): 23 s on 4 vCPUs (AMD EPYC)."]}}